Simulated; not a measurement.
{"formula": "Ag3TeS3I", "space_group": "R3m", "property": "refractive index and optical absorption", "method": {"name": "r²SCAN+rVV10 by independent particles, moved to HSE06's gap, without excitons, local fields, phonons or spin–orbit coupling", "program": "dft", "known_error": "In our tests on 54 crystals with direct gaps over 1.2 eV, it missed the refractive index measured below the gap by 3% on average, while Abbe numbers were about a quarter too high, and absorption near the edge was often only half the measured."}, "notes": ["Local fields, which are strong in a molecule or a molecular ion, would lower the index most along its bonds, and can halve the birefringence. If p, d or f levels of Te and I form a band edge, spin–orbit coupling mixes them, which can brighten a weak or forbidden transition, though not one that parity forbids.", "The onsets share the error of HSE06's gap. In our tests on 80 compounds of Cu or Ag, HSE06 missed the measured gap by 0.35 eV on average, and was usually too narrow.", "The remaining notes are on the crystal's structure and ground state.", "r²SCAN+rVV10 puts Cu's and Ag's filled d levels too high, so such a compound's gap is typically 0.6 to 1.1 eV too narrow, and can close."], "caution": "Some of these results are doubtful; see the notes after them.", "structure": {"cell": {"a": 7.988, "c": 11.318}, "sites": [["Ag", "9b", 0.1247, 0.8753, 0], ["Te", "3a", 0, 0, 0.6659], ["S", "9b", 0.149, 0.851, 0.7735], ["I", "3a", 0, 0, 0.3265]], "relaxed_in": "r²SCAN+rVV10", "starting_structure": "a calculated one, made by putting other elements into a structure from the Materials Project or the Crystallography Open Database and relaxing it with the learned potential PET-OMat"}, "values": {"refractive_index_at_long_wavelengths": 2.66, "electronic_permittivity": 7.1, "refractive_index_at_589_nm": 3.09, "refractive_index_at_589_nm_by_polarisation": {"across c": 3.14, "along c": 2.99}, "birefringence_at_long_wavelengths": 0.138, "birefringence_at_589_nm": 0.148, "abbe_number": null, "onset_of_direct_absorption_at_1_per_μm_eV": 2.1, "onset_above_band_gap_eV": 0.22, "onset_of_direct_absorption_at_10_per_μm_eV": 2.63, "direct_absorption_at_589_nm_per_μm": 1.1, "efficiency_of_an_ideal_solar_cell_0.5_μm_thick_by_direct_absorption_percent": 19.3}, "ground_state": {"method": "r²SCAN+rVV10", "program": "dft", "energy_above_hull_meV_per_atom": 21, "magnetic_order": "none"}, "notes_on_the_results": {"notes": ["Every transition is moved up by 0.57 eV, which makes the least direct gap 1.93 eV, as in HSE06. The band gap in HSE06 is 1.87 eV, and without phonons nothing is absorbed between the two.", "The transition across r²SCAN+rVV10's least direct gap, at Γ, is weak: its Kane energy 2|p|²/m is 0.57 eV, as a mean over polarisations (0.86 across c and 0.00 along c). That is summed over the 2 transitions within about 0.03 eV of the lowest. The first transition at that point whose mean Kane energy is 1 eV or more lies 0.17 eV higher.", "The polarisations' onsets lie close together: their spread, from where one reaches 1 per μm to where all do, is 0.08 eV.", "Up to 9 eV, the mean ε₂, smoothed by 0.1 eV, has peaks of 12 at 3.6 eV, 5.7 at 5.0 eV, 6.2 at 6.9 eV and 6.7 at 8.3 eV.", "Light of 589 nm lies above the direct gap, so the index there is the real part of a complex one, which we haven't tested and which can change fast with the wavelength. The mean index rises by 0.3748 from 656 to 486 nm, for an Abbe number of 5.6, which doesn't count, since the crystal absorbs at or near those wavelengths.", "Sunlight (AM1.5G) offers 17.6 mA/cm² above the band gap of 1.87 eV, of which a film 500 nm thick on a mirror, with no reflection at its front, absorbs 13.4 by direct transitions. With only the radiative loss of a perfect absorber with that gap, a film's efficiency would be 19.3%.", "Spin–orbit coupling, which is left out, narrows the least direct gap by 0.16 eV, and may move the onsets by as much. The absorption at 589 nm could then be much stronger."]}, "run_times": {"this_property": ["HSE06 single point with band energies (8 atoms, 80 k-points, bands at 3 k-points): 23 s on 16 vCPUs (AMD EPYC).", "r²SCAN+rVV10 single point with independent-particle optics (8 atoms, 108 k-points, 93 bands, k·p interpolation between the k-points): 39 s on 4 vCPUs (Intel Xeon).", "r²SCAN+rVV10 single point with independent-particle optics (8 atoms, 108 k-points, 1 k-point for the optics, 13 empty bands): 23 s on 4 vCPUs (Intel Xeon).", "Together these used 10 vCPU-minutes."]}}